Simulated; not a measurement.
{"material": "GaN with Be on 16.7% of the cation sites and Si on 16.7% of the cation sites, stress-free", "series": ["GaN with 8 X on cation sites and 8 Si on cation sites, in a cell of 48 formula units, stress-free: the element X changes", "GaN with 8 Be on cation sites and 8 X on cation sites, in a cell of 48 formula units, stress-free: the element X changes", "GaN with n Be on cation sites and n Si on cation sites, in a cell of 48 formula units, stress-free: the number n changes"], "method": "Plane-wave PAW DFT in our DFT code, with static nuclei, in a neutral periodic cell of 48 formula units, Ga32Be8Si8N48. Structures were searched with the learned potential PET-MAD, which also proposed the steps, and relaxed on r²SCAN+rVV10's forces at the k-point (¼, ¼, ¼). Values in r²SCAN, PBEsol and LDA are each relaxed again in that functional, on its own lattice, and HSE06's are single points on the r²SCAN+rVV10 structures. Energies, gaps and charges are taken on four k-points that include Γ, after a search for lower electronic states, which also tries spin in the main method, and in the others if the gap is narrow. A gap is between the last filled and the first empty level there, a defect's included. The smooth cutoff is centred at 570 eV, or 510 eV in HSE06. The cell's size and c/a are free, and it keeps its hexagonal or cubic shape. The cations are in one fixed quasi-random arrangement. Coordinations are Hoppe's effective ones, with their weighted bond lengths. The layered structure is the wurtzite's own cell, relaxed with each column's mean buckling held at zero, so it needn't be a minimum. Rock salt and zinc blende have a quasi-random arrangement of their own. Two cells' levels are lined up by the mean electrostatic potential at their N atoms. There is no vibrational, surface or interface energy.", "known_errors": ["The checks against measurements give mean differences, for r²SCAN+rVV10 unless another method is named. Our marks were set beforehand. A value's is in brackets, and changes between compositions or stresses have to be within 50% of their size, with 80% going the right way.", "The lattice constant a, against AlScN and GaScN films: 0.8% off on 13 values (mark 1%); the changes are 31% off; 9 of 9 go the right way. This met our marks.", "The ratio c/a, against AlScN, AlBN, GaScN and ZnMgO films: 0.9% off on 20 values (mark 1.5%); the changes are 33% off; 12 of 12 go the right way. This met our marks.", "The HSE06 gap, against AlScN, AlBN, AlYN and ZnMgO films: 12% off on 13 values (mark 10%); the changes are 39% off; 7 of 8 go the right way. This missed our marks.", "The dopant's share past which rock salt is lower than wurtzite, against where it first appears in films: 33% off on 4 values (mark 25%). This missed our marks. It's 49% against 35 to 40% in AlScN, 37% against 58% in ZnMgO, and 19% against 30% in AlCrN.", "Other dopants weren't checked, nor the effects of vacancies or strain.", "VASP's r²SCAN+rVV10 differs by 1% on 7 energies (of 339 meV per formula unit on average).", "In undoped crystals, on 33 energies (of 350 meV per formula unit on average), the differences from the RPA are 3% for r²SCAN+rVV10, 5% for r²SCAN, 9% for PBEsol, 6% for LDA and 4% for HSE06.", "A doped cell's stress-free phases are searched twice, the second time harder. So a lower form may remain.", "Another quasi-random arrangement of the dopants changed 36 energies between phases by 5% on average, and 27 meV per formula unit at most."], "energy_over_the_wurtzite_phase_meV_per_formula_unit": {"layered hexagonal (held flat)": {"r²SCAN+rVV10": 489.0, "r²SCAN": 490.3, "PBEsol": 459.4, "LDA": 475.9, "HSE06": 485.1, "methods_agree_on_the_sign": "yes"}, "rock salt": {"r²SCAN+rVV10": 880.6, "r²SCAN": 918.1, "PBEsol": 811.2, "LDA": 827.3, "HSE06": 905.5, "methods_agree_on_the_sign": "yes"}, "zinc blende": {"r²SCAN+rVV10": -16.9, "r²SCAN": -15.9, "PBEsol": -17.7, "LDA": -19.4, "HSE06": -12.1, "methods_agree_on_the_sign": "yes"}}, "lowest_of_these": {"r²SCAN+rVV10": "zinc blende", "r²SCAN": "zinc blende", "PBEsol": "zinc blende", "LDA": "zinc blende", "HSE06": "zinc blende"}, "changes": {"from": "GaN, stress-free", "the layered hexagonal (held flat) phase's energy over the wurtzite phase's, in meV per formula unit": {"r²SCAN+rVV10": -1.2, "r²SCAN": -5.1, "PBEsol": -8.7, "LDA": -11.1, "HSE06": -4.6, "methods_agree_on_the_sign": "too close to tell"}, "the rock salt phase's energy over the wurtzite phase's, in meV per formula unit": {"r²SCAN+rVV10": -10.7, "r²SCAN": -29.0, "PBEsol": -49.3, "LDA": -53.3, "HSE06": -49.6, "methods_agree_on_the_sign": "yes"}, "the zinc blende phase's energy over the wurtzite phase's, in meV per formula unit": {"r²SCAN+rVV10": -30.6, "r²SCAN": -29.9, "PBEsol": -29.3, "LDA": -30.2, "HSE06": -31.0, "methods_agree_on_the_sign": "yes"}, "the wurtzite phase's gap, in eV": {"r²SCAN+rVV10": 0.32, "r²SCAN": 0.33, "PBEsol": 0.28, "LDA": 0.26, "HSE06": 0.32, "methods_agree_on_the_sign": "yes"}, "the wurtzite phase's last filled and first empty levels, in eV": {"HSE06": [0.34, 0.66]}}, "phases": {"wurtzite": {"search": "PET-MAD relaxed 51 starts, of which 51 kept this phase, and r²SCAN+rVV10 refined 2.", "r²SCAN+rVV10": {"a_A": 3.084, "c_A": 5.013, "c_over_a": 1.625, "mean_u": 0.3765, "least_and_most_buckling_of_a_column_A": [0.52, 0.78], "volume_per_cation_site_A3": 20.65, "by_element": {"Ga": {"coordination": 3.9, "bond_A": 1.93, "bader_charge_e": 1.67}, "Be": {"coordination": 3.6, "bond_A": 1.774, "bader_charge_e": 1.73}, "Si": {"coordination": 3.9, "bond_A": 1.766, "bader_charge_e": 3.15}, "N": {"coordination": 3.7, "bond_A": 1.863, "bader_charge_e": -1.93}}}, "r²SCAN": {"a_A": 3.091, "c_A": 5.022}, "PBEsol": {"a_A": 3.088, "c_A": 5.022}, "LDA": {"a_A": 3.06, "c_A": 4.981}, "gap_eV": {"r²SCAN+rVV10": 2.69, "r²SCAN": 2.69, "PBEsol": 2.17, "LDA": 2.39, "HSE06": 3.58}}, "layered hexagonal (held flat)": {"r²SCAN+rVV10": {"a_A": 3.187, "c_A": 4.682, "c_over_a": 1.469, "mean_u": 0.5, "least_and_most_buckling_of_a_column_A": [0.0, 0.0], "volume_per_cation_site_A3": 20.59, "by_element": {"Ga": {"coordination": 3.5, "bond_A": 1.921, "bader_charge_e": 1.7}, "Be": {"coordination": 2.9, "bond_A": 1.715, "bader_charge_e": 1.74}, "Si": {"coordination": 3.6, "bond_A": 1.767, "bader_charge_e": 3.13}, "N": {"coordination": 3.2, "bond_A": 1.841, "bader_charge_e": -1.95}}}, "r²SCAN": {"a_A": 3.186, "c_A": 4.73}, "PBEsol": {"a_A": 3.196, "c_A": 4.667}, "LDA": {"a_A": 3.171, "c_A": 4.618}, "gap_eV": {"r²SCAN+rVV10": 2.12, "r²SCAN": 2.09, "PBEsol": 1.65, "LDA": 1.88, "HSE06": 2.96}, "last_filled_and_first_empty_levels'_shifts_from_the_wurtzite_phase_eV": {"HSE06": [0.45, -0.17]}}, "rock salt": {"search": "PET-MAD relaxed 59 starts, of which 42 kept this phase, and r²SCAN+rVV10 refined 9.", "r²SCAN+rVV10": {"a_A": 4.144, "volume_per_cation_site_A3": 17.79, "by_element": {"Ga": {"coordination": 5.6, "bond_A": 2.075, "bader_charge_e": 1.76}, "Si": {"coordination": 5.5, "bond_A": 1.913, "bader_charge_e": 3.13}, "Be": {"coordination": 3.0, "bond_A": 1.704, "bader_charge_e": 1.73}, "N": {"coordination": 4.5, "bond_A": 1.962, "bader_charge_e": -1.98}}}, "r²SCAN": {"a_A": 4.158}, "PBEsol": {"a_A": 4.151}, "LDA": {"a_A": 4.113}, "gap_eV": {"r²SCAN+rVV10": 2.02, "r²SCAN": 2.05, "PBEsol": 1.43, "LDA": 1.46, "HSE06": 2.79}, "last_filled_and_first_empty_levels'_shifts_from_the_wurtzite_phase_eV": {"HSE06": [-0.22, -1.01]}}, "zinc blende": {"search": "PET-MAD relaxed 51 starts, of which 51 kept this phase, and r²SCAN+rVV10 refined 2.", "r²SCAN+rVV10": {"a_A": 4.35, "volume_per_cation_site_A3": 20.58, "by_element": {"Ga": {"coordination": 3.9, "bond_A": 1.931, "bader_charge_e": 1.65}, "Si": {"coordination": 4.0, "bond_A": 1.765, "bader_charge_e": 3.15}, "Be": {"coordination": 3.8, "bond_A": 1.789, "bader_charge_e": 1.73}, "N": {"coordination": 3.8, "bond_A": 1.866, "bader_charge_e": -1.91}}}, "r²SCAN": {"a_A": 4.359}, "PBEsol": {"a_A": 4.357}, "LDA": {"a_A": 4.319}, "gap_eV": {"r²SCAN+rVV10": 2.94, "r²SCAN": 2.95, "PBEsol": 2.42, "LDA": 2.65, "HSE06": 3.83}, "last_filled_and_first_empty_levels'_shifts_from_the_wurtzite_phase_eV": {"HSE06": [-0.36, -0.11]}}}, "r²SCAN+rVV10_structure_of_the_wurtzite_phase": {"cell_A": [[9.252, 0.0, 0.0], [0.0, 10.683, 0.0], [0.0, 0.0, 10.026]], "fractional_positions": {"Ga": "0.9959 0.9874 0.9990; 0.1745 0.2452 0.0012; 0.0068 0.1717 0.2504; 0.0049 0.9955 0.5034; 0.1773 0.2445 0.5055; 0.0075 0.1641 0.7512; 0.1762 0.4161 0.7459; 0.9976 0.6675 0.2410; 0.1747 0.9193 0.2501; 0.0095 0.5004 0.4959; 0.0061 0.6673 0.7520; 0.1808 0.9183 0.7472; 0.3313 0.1649 0.2480; 0.4925 0.4164 0.2485; 0.4901 0.2450 0.5124; 0.3332 0.5014 0.9941; 0.4972 0.7592 0.9908; 0.4962 0.9230 0.2487; 0.4960 0.7576 0.5053; 0.4907 0.9242 0.7563; 0.8329 0.2475 0.9986; 0.6625 0.1672 0.2448; 0.6599 0.0021 0.5019; 0.8340 0.2481 0.5014; 0.6552 0.1700 0.7536; 0.8322 0.4179 0.7488; 0.6654 0.5015 0.9951; 0.8270 0.9188 0.2455; 0.6621 0.4989 0.5046; 0.8344 0.7528 0.5018; 0.6580 0.6645 0.7537; 0.8272 0.9146 0.7632", "Be": "0.1753 0.4129 0.2532; 0.3484 0.0043 0.0006; 0.3397 0.0030 0.5081; 0.3377 0.1673 0.7498; 0.4974 0.4119 0.7433; 0.3364 0.6651 0.7386; 0.6595 0.9950 0.0034; 0.8061 0.7612 0.0077", "Si": "0.0043 0.5010 0.0025; 0.1744 0.7466 0.9922; 0.1693 0.7514 0.5002; 0.4961 0.2458 0.9912; 0.3318 0.6592 0.2473; 0.3309 0.4984 0.5033; 0.8371 0.4194 0.2481; 0.6657 0.6649 0.2507", "N": "0.0017 0.9988 0.1919; 0.1700 0.2652 0.1929; 0.0038 0.1660 0.4411; 0.1823 0.4209 0.4325; 0.0002 0.9932 0.6942; 0.1796 0.2462 0.6962; 0.0016 0.1612 0.9439; 0.1553 0.4217 0.9421; 0.9940 0.4932 0.1826; 0.1824 0.7406 0.1763; 0.0140 0.6746 0.4352; 0.1774 0.9033 0.4431; 0.0020 0.4995 0.6850; 0.1777 0.7431 0.6728; 0.0163 0.6594 0.9522; 0.1714 0.9001 0.9424; 0.3325 0.0004 0.1725; 0.4981 0.2552 0.1709; 0.3351 0.1525 0.4369; 0.4852 0.4240 0.4395; 0.3346 0.0147 0.6806; 0.4876 0.2587 0.6987; 0.3454 0.1640 0.9376; 0.4988 0.4061 0.9360; 0.3233 0.5072 0.1917; 0.4969 0.7304 0.1992; 0.3199 0.6597 0.4290; 0.4878 0.9212 0.4393; 0.3412 0.5074 0.6759; 0.4878 0.7474 0.6928; 0.3252 0.6700 0.9276; 0.4992 0.9289 0.9487; 0.6635 0.0018 0.1782; 0.8323 0.2660 0.1931; 0.6625 0.1731 0.4358; 0.8367 0.4217 0.4230; 0.6655 0.0013 0.6909; 0.8339 0.2491 0.6920; 0.6563 0.1691 0.9482; 0.8482 0.4259 0.9443; 0.6774 0.5045 0.1984; 0.8157 0.7428 0.1859; 0.6649 0.6666 0.4259; 0.8313 0.9182 0.4370; 0.6557 0.4930 0.6933; 0.8324 0.7452 0.6907; 0.6704 0.6709 0.9458; 0.8174 0.9090 0.9531"}}, "run_times": ["one phase's search with PET-MAD, and its r²SCAN+rVV10 relaxations in our DFT code, 6 runs (96 atoms): 103 to 947 s each on 8 vCPUs (AMD EPYC 9755, Intel Xeon).", "one route's r²SCAN+rVV10 relaxations and elastic bands in our DFT code, with starts and steps from PET-MAD (96 atoms): 743 s on 8 vCPUs (AMD EPYC 9755).", "r²SCAN+rVV10 single points in our DFT code, with a search for lower electronic states and Bader charges (96 atoms): 663 s on 8 vCPUs (AMD EPYC 9755).", "the phases, bands and saddle relaxed again in r²SCAN, in our DFT code, with steps from PET-MAD (96 atoms): 640 s on 8 vCPUs (AMD EPYC 9755).", "r²SCAN single points in our DFT code, with a search for lower electronic states (96 atoms): 169 s on 8 vCPUs (AMD EPYC 9755).", "the phases, bands and saddle relaxed again in PBEsol, in our DFT code, with steps from PET-MAD (96 atoms): 486 s on 8 vCPUs (AMD EPYC 9755).", "PBEsol single points in our DFT code, with a search for lower electronic states (96 atoms): 107 s on 8 vCPUs (AMD EPYC 9755).", "the phases, bands and saddle relaxed again in LDA, in our DFT code, with steps from PET-MAD (96 atoms): 428 s on 8 vCPUs (AMD EPYC 9755).", "LDA single points in our DFT code, with a search for lower electronic states (96 atoms): 66 s on 8 vCPUs (AMD EPYC 9755).", "HSE06 single points in our DFT code, with a search for lower electronic states (96 atoms): 36 s on one H100."]}